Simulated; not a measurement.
{"formula": "BaSnO3", "space_group": "Pm-3m", "property": "barrier to an ion's migration", "of": {"ion": "Ba", "charge": 2, "mechanism": "interstitial", "path": "the easiest that leads in all three directions"}, "method": {"name": "r²SCAN in a supercell, on paths from nudged elastic bands in the learned potential PET-MAD", "program": "The DFT code, with UPET 0.3.1 and ASE 3.30 for the paths", "known_error": "For insulators' own interstitials we have compared only four barriers with measurements, and plain r²SCAN was 0.2 to 0.4 eV too low for F in three fluorites, and 0.06 for Ag in AgBr; the highest of those barriers is about 1.0 eV."}, "notes": ["The barrier is the least energy, above the lowest form of one isolated interstitial, at which the hops that were found join into one network in three directions. The energy to make the interstitial, its binding to other defects, and zero-point motion are left out.", "The supercell has 80 atoms and repeats every 11.7 Å, with the crystal's lattice held. The interstitial is made by adding Ba²⁺, against a uniform background charge, so no polaron goes with it.", "The potential's own figures, the hops' lengths, the neighbours at the saddle and the size corrections come from structures that the learned potential PET-MAD relaxed and DFT didn't. The potential was trained on r²SCAN, and has no notion of charge.", "Each energy has its own size correction, for the strain between the defect and its periodic copies, which the potential finds in a cell of 320 atoms.", "The search follows a limited number of forms and hops, and can miss a lower path.", "Fixed settings of the search for hops, unless a run says otherwise: BFGS relaxes the defect's forms to 0.015 eV/Å or for 150 steps, whichever comes first. Each hop is first relaxed halfway along, in up to 5 of the roomiest ways past the atoms in between. Only hops that may bear on a barrier, and a few more, get a band, by one of those ways. Another way gets one only if its middle lies below that band's top, so a lower way can be missed. A band starts with 5 to 9 images between its ends, and has springs of 1 eV/Å² and the improved tangent. FIRE moves it to 0.3 eV/Å or for 25 steps, and then, with its top image climbing and looser limits for the others, to 0.04 eV/Å or for 80 steps. A band that passes a resting place is split there. A top image that hasn't settled is then moved on its own, by BFGS. A hop is given up if its ends relax to other places, if over 0.12 eV/Å is left on its top image, or if an atom jumps over 2.2 Å between images. In a larger cell BFGS relaxes each form and saddle to 0.01 eV/Å or for 110 steps, with a saddle kept from moving along its unstable mode, or along its band if none is found. It counts as lost there if its fastest atom's distance to one of its 4 nearest neighbours changes by over 0.3 Å. Any band still running 120 minutes into the search is stopped, and so is any relaxation at 180 minutes.", "Fixed settings of the denser bands in PET-MAD: up to 12 hops that still have no saddle, and may decide the easiest path or the barrier that was asked for, get such bands from two starts, and keep the lower. Those have 7 to 35 images between their ends, whatever number the run has set, and springs of 5 eV/Å². FIRE moves them whole for up to 250 steps, and only then do their top images climb, by BFGS. They are given up 220 minutes into the search, and in this potential the search's other two limits on time are 180 minutes longer than usual.", "Fixed settings of DFT's correction of a hop: it takes up to 10 quasi-Newton steps, which start from the potential's force constants and move no atom over 0.2 Å. They end once the next is predicted to change the energy by under 0.02 eV, or 0.06 after the last that is allowed, and that change is added. A saddle whose first forces reach 0.15 eV/Å (rms) is also tested by a step off it, if any step is left.", "The values leave out spin–orbit coupling.", "The remaining notes are on the crystal's structure and ground state.", "The gap of an oxide of Zn, Cd, In or tetravalent Sn in r²SCAN is often half the real one."], "structure": {"cell": {"a": 4.131}, "sites": [["Ba", "1a", 0, 0, 0], ["Sn", "1b", 0.5, 0.5, 0.5], ["O", "3c", 0, 0.5, 0.5]], "relaxed_in": "r²SCAN", "starting_structure": "a calculated one from the Open Quantum Materials Database"}, "values": {"barrier_in_all_three_directions_eV": 1.79, "hops_calculated_in_DFT": [{"between": "two like forms of the interstitial", "only_turns_in_place": true, "atoms_move_by_Å": [1.91, 1.9], "saddle_above_the_lowest_form_eV": 1.79}], "neighbours_of_the_ion_that_moves_farthest": {"at_the_limiting_saddle": "3 O at 2.20 to 2.51 Å, 2 more O at 2.68 to 2.81 Å and 2 Sn at 2.82 to 3.05 Å", "nearest_other_atom_there": "Ba at 2.64 Å", "nearest_O_there_had_they_not_moved": "1.70 to 2.38 Å"}, "size_correction_in_the_barrier_eV": -0.24, "by_the_learned_potential_alone": {"barrier_in_all_three_directions_eV": 1.77, "energies_along_the_limiting_hop_without_size_correction_eV": [0.0, 0.41, 1.32, 2.01, 1.3, 0.41, 0.0], "limiting_hop_bows_by_Å": 0.4}}, "ground_state": {"method": "r²SCAN", "program": "dft", "energy_above_hull_meV_per_atom": 0, "magnetic_order": "none"}, "notes_on_the_results": {"notes": ["As the potential relaxes it, without DFT, the interstitial is a pair of Ba atoms 2.69 Å apart, in place of one on a site of Ba.", "For the interstitial and the saddle, DFT's energy is that of a structure which the potential relaxed and DFT didn't, since DFT's forces on it were already small. The path also needs 1 other kind of hop, with a lower saddle, which this calculation left to the potential.", "On the potential's interstitial and saddle, r²SCAN found forces of 0.05 eV/Å (rms), for which the change from relaxing, under 0.02 eV, was only estimated.", "Of 3 candidate hops, the potential has a finished band for 2. The search dropped 1 of the 3 beforehand, for lying over about 5 eV halfway or for sliding to another resting place. With no correction for the cell's size, it has the limiting hop's top at 2.01 eV. The lowest hop that this calculation left to the potential is one in which 3 atoms move together, by 1.44, 1.35 and 1.34 Å, with its top at 0.66 eV.", "The easiest path, which crosses the crystal along ⟨100⟩, or along a like direction in a separate row, takes 0.69 eV, by a calculation that rests partly on structures which only the potential relaxed.", "In the supercell the potential has 0.66 eV for the saddle that limits its own easiest path, and on the same structures, with no atom moved, a second potential, PET-OMat, has 0.69 eV.", "The remaining notes are on the crystal's structure and ground state.", "The crystal's relaxation began in space group I4/mcm with 10 atoms in the primitive cell, and ended within 0.03 Å of the higher symmetry of space group Pm-3m."]}, "run_times": {"this_property": ["The learned potential PET-MAD, relaxations and nudged elastic bands for an interstitial's hops, then single points of the smaller cell in PET-OMat (81 atoms, at least 2 paths, minima and saddles relaxed again with 321 atoms): 2.4 min on 16 vCPUs (Intel Xeon).", "The learned potential PET-MAD, finite-difference Hessian to precondition DFT's steps, 2 runs (81 atoms): 69 to 70 s each on 4 vCPUs (AMD EPYC).", "r²SCAN single point, 2 runs (81 atoms, 1 k-point, charged cell): 37 to 51 s each on 4 vCPUs (Intel Xeon).", "Together these used 54 vCPU-minutes."]}}